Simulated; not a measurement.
{"material": "amorphous SiO₂/largely crystalline HfO₂ with an oxide layer of 75% Sr and 25% Ga", "family": "dipole layers between amorphous silica and largely crystalline hafnia", "design": {"dopant": "Sr", "codopant": "Ga", "share": 25}, "added_cations_1e14_per_cm2": {"Ga": 1.81, "Sr": 5.44}, "method": "Learned potentials made this structure. NEP89 quenched the two films, and PET-MAD relaxed them, and then, with every mass set to 25 u, melted the middle of the stack at 5000 K, held it at 3200 K for 4.5 ps, cooled it to 1400 K in 9 ps and then to 100 K, and relaxed it. r²SCAN at 500 eV (PAW, Γ point, dipole correction) then relaxed it for up to 12 steps, towards 0.12 eV/Å. Atoms tagged 0 stayed where the potentials put them, and those tagged 2 moved as one body. The undoped stacks' and crystalline oxides' values were calculated beforehand in the DFT code, with the same PAW files. A threshold shift is the vacuum step of a blank, which is the same stack with a layer of HfO₂, less this stack's.", "check_against_measurements": "This method missed its check: for six elements, differences between mean shifts were 0.32 V off, where 0.25 was allowed and predicting no change gives 0.44. That supports a large change's direction, and not its size. The other quantities are unchecked. No measured shift was compared for Ga. Measured with Sr alone, in other stacks: the most negative of five caps of unknown dose (Kirsch et al., Applied Physics Letters, 2008), whose shifts were 0.25 to 0.6 V in size (Sivasubramani et al., VLSI Symposium 2007).", "limits": "There is no silicon channel, gate metal or fixed charge, and the layer was put at the interface by hand. The potentials have no explicit long-range electrostatics. PET-MAD's energies favour large dipoles more than r²SCAN's do, so it probably exaggerates differences between layers. The slab's free faces can set its gap. The melt's height is fixed by an assumed volume for each oxide, which the added thickness mostly repeats.", "note": "This is one small glass. Its step scatters from glass to glass by 0.6 to 1.2 V, depending on the layer, so only the mean of many is a prediction. A state's shares are as the DFT code divides it among the atoms, and another division would give other shares.", "zero_of_the_shifts": "The blank only adds HfO₂ to HfO₂, which should shift nothing, yet its vacuum step lies 0.26 ± 0.05 V from that of the stack with no layer, for an unknown cause. So the zero of these shifts is unsure by about that much, and those from the blank were mostly more negative than the measured ones.", "threshold_shift_of_all_cells_V": {"mean": -0.777, "standard_error": 0.074, "cells": 128, "mean_from_the_stack_with_no_layer": -0.512}, "r2SCAN": {"vacuum_step_hafnia_less_silica_eV": -1.576, "slab_gap_eV": 3.659, "highest_filled_state_shares": {"O": 0.94, "Si": 0.05, "Hf": 0.0, "Sr": 0.01, "Ga": 0.0}, "lowest_empty_state_shares": {"O": 0.39, "Si": 0.0, "Hf": 0.6, "Sr": 0.0, "Ga": 0.0}, "threshold_shift_V": 0.056, "largest_force_left_eV_per_angstrom": 0.111, "dopants": {"Ga": {"effective_coordination_number": 3.98, "oxygen_bond_angstrom": 1.849, "share_of_its_oxygens_on_Si": 0.38, "share_of_its_oxygens_on_Hf": 0.62}, "Sr": {"effective_coordination_number": 5.14, "oxygen_bond_angstrom": 2.521, "share_of_its_oxygens_on_Si": 0.62, "share_of_its_oxygens_on_Hf": 0.42}}, "Si_O_Si_bridges": 42, "oxygens_on_one_Si": 12, "O_O_bonds": 0}, "structure_from_the_learned_potentials": {"cell_angstrom": [10.5, 10.5, 29.0], "elements": "O Si O Si O O O Si O O Si Si O O Si Si O Si O Si O O O O O O Si O O Si Si O Si O O O O O O O O O Si O Si Si Si Si O O O O O O O O Si Si O O O O Si Si O O Si O O O O Si O O Hf O Hf O O O O O O O Hf Hf O Hf O O O O O O O O O O O Hf O Hf O O O Hf Hf O Hf O Hf O O O O Hf O O O O O Hf Hf Hf O Hf O Hf O O O O O Hf Hf O Hf Hf Hf O Hf O Hf O Sr O Sr O Ga Sr O O O O O Ga Sr Sr O Sr O", "tags": "10011010111001110001011000111001110010000001100101111000100010110011111012112111111111122212211122222221211122212221212122211111222121122221112211111111111111111", "positions_angstrom": [[6.234, 1.358, 12.127], [8.084, 5.656, 6.536], [2.458, 1.23, 7.733], [2.479, 1.669, 10.785], [4.098, 6.22, 9.904], [4.621, 7.228, 5.442], [2.489, 2.948, 9.789], [8.967, 0.831, 7.121], [4.033, 7.073, 12.529], [5.852, 8.479, 10.636], [3.09, 3.68, 12.575], [7.81, 8.662, 6.738], [7.625, 8.585, 8.371], [8.562, 6.46, 10.696], [3.217, 6.399, 11.254], [6.636, 9.248, 9.531], [8.011, 5.58, 8.165], [2.859, 3.557, 5.704], [8.404, 7.239, 6.21], [7.968, 5.886, 12.12], [5.014, 1.647, 7.179], [8.828, 2.533, 15.222], [9.026, 1.847, 11.274], [6.356, 9.006, 6.106], [0.539, 3.223, 7.901], [4.599, 8.04, 7.905], [5.262, 2.05, 11.097], [9.461, 4.168, 9.942], [6.48, 6.435, 12.203], [5.016, 5.669, 5.856], [3.93, 6.607, 8.331], [7.533, 10.409, 10.282], [1.252, 7.384, 9.177], [2.609, 5.001, 11.78], [9.648, 1.973, 6.172], [4.716, 5.544, 7.433], [1.345, 0.701, 10.27], [10.43, 6.488, 8.889], [6.643, 5.344, 5.772], [5.637, 10.237, 8.695], [2.336, 6.854, 8.089], [2.965, 3.714, 7.315], [6.07, 1.26, 8.326], [7.865, 4.215, 12.008], [5.454, 6.707, 13.403], [10.417, 3.417, 6.382], [4.815, 8.59, 6.376], [1.542, 10.267, 15.457], [9.85, 0.458, 8.415], [9.885, 9.841, 10.867], [8.601, 10.327, 12.961], [2.192, 2.316, 12.244], [1.872, 7.255, 10.735], [3.967, 4.629, 5.109], [7.546, 1.38, 7.679], [0.984, 8.976, 8.98], [8.576, 0.256, 11.43], [3.644, 0.997, 6.59], [3.87, 9.921, 6.16], [9.304, 4.615, 6.152], [4.577, 3.32, 11.923], [1.226, 3.705, 5.4], [9.101, 5.667, 9.386], [9.233, 3.472, 11.406], [8.76, 9.914, 6.333], [3.258, 1.998, 5.344], [0.234, 10.26, 9.554], [5.857, 8.094, 14.198], [5.853, 2.289, 9.601], [10.349, 3.683, 12.514], [2.892, 0.626, 15.738], [2.073, 2.758, 8.267], [10.126, 7.62, 18.094], [3.196, 9.085, 22.07], [9.93, 6.352, 19.794], [8.584, 7.888, 20.216], [1.444, 7.971, 22.355], [7.182, 1.685, 17.732], [1.665, 0.177, 19.527], [0.224, 0.642, 15.861], [1.488, 2.659, 20.175], [5.028, 9.416, 16.652], [6.822, 9.825, 19.294], [5.05, 2.485, 20.21], [3.261, 1.507, 19.689], [2.96, 6.548, 19.788], [1.517, 8.992, 16.515], [10.195, 0.058, 23.458], [8.444, 4.156, 23.884], [4.942, 4.155, 23.891], [5.83, 0.588, 14.945], [8.446, 1.35, 23.833], [1.447, 9.41, 23.882], [6.651, 7.56, 18.014], [3.008, 2.395, 17.95], [1.331, 7.881, 20.239], [10.194, 9.086, 22.069], [8.443, 9.408, 23.884], [4.944, 6.598, 23.834], [3.196, 5.305, 23.46], [10.192, 1.308, 21.873], [3.196, 0.055, 23.461], [1.441, 6.6, 23.827], [1.201, 5.345, 19.711], [1.44, 1.351, 23.83], [10.328, 1.433, 19.692], [1.11, 9.025, 18.563], [4.964, 3.022, 15.938], [6.695, 0.056, 23.46], [3.197, 3.836, 22.069], [8.443, 2.72, 22.358], [9.754, 10.28, 18.602], [6.69, 3.837, 22.07], [3.196, 1.309, 21.878], [4.945, 9.406, 23.887], [1.746, 3.944, 18.34], [6.689, 6.559, 21.878], [4.77, 7.562, 20.165], [6.692, 9.087, 22.068], [2.951, 7.93, 18.265], [10.194, 6.558, 21.874], [8.443, 7.971, 22.358], [6.693, 5.305, 23.462], [1.954, 6.86, 16.252], [8.45, 2.081, 20.204], [4.597, 1.124, 16.5], [5.471, 5.296, 14.192], [5.136, 8.784, 18.52], [1.447, 4.158, 23.884], [3.196, 6.559, 21.876], [4.948, 1.349, 23.836], [4.586, 0.358, 18.689], [8.446, 6.597, 23.828], [9.008, 1.346, 16.724], [8.28, 8.702, 18.331], [10.196, 3.834, 22.069], [4.944, 7.969, 22.359], [1.446, 2.72, 22.356], [10.195, 5.306, 23.457], [3.515, 4.958, 18.803], [6.67, 1.312, 19.59], [8.626, 5.078, 19.428], [4.944, 2.718, 22.361], [6.693, 1.311, 21.876], [10.285, 4.81, 14.617], [3.692, 6.119, 16.044], [10.393, 8.242, 12.937], [3.952, 0.996, 10.88], [6.453, 9.402, 15.46], [5.053, 9.714, 12.453], [10.326, 2.469, 18.0], [1.398, 9.904, 13.908], [2.918, 3.881, 14.144], [8.904, 6.331, 13.327], [8.036, 9.709, 16.448], [4.197, 4.559, 15.317], [10.5, 1.439, 13.498], [6.381, 5.503, 19.586], [1.13, 5.111, 16.855], [6.651, 2.786, 14.034], [1.072, 6.836, 14.587]]}, "structure_after_r2SCAN": {"cell_angstrom": [10.5, 10.5, 29.0], "elements": "O Si O Si O O O Si O O Si Si O O Si Si O Si O Si O O O O O O Si O O Si Si O Si O O O O O O O O O Si O Si Si Si Si O O O O O O O O Si Si O O O O Si Si O O Si O O O O Si O O Hf O Hf O O O O O O O Hf Hf O Hf O O O O O O O O O O O Hf O Hf O O O Hf Hf O Hf O Hf O O O O Hf O O O O O Hf Hf Hf O Hf O Hf O O O O O Hf Hf O Hf Hf Hf O Hf O Hf O Sr O Sr O Ga Sr O O O O O Ga Sr Sr O Sr O", "tags": "10011010111001110001011000111001110010000001100101111000100010110011111012112111111111122212211122222221211122212221212122211111222121122221112211111111111111111", "positions_angstrom": [[6.171, 1.351, 12.11], [8.084, 5.656, 6.536], [2.458, 1.23, 7.733], [2.437, 1.639, 10.778], [4.056, 6.179, 9.897], [4.621, 7.228, 5.442], [2.456, 2.926, 9.795], [8.967, 0.831, 7.121], [3.939, 7.011, 12.522], [5.796, 8.375, 10.551], [3.002, 3.652, 12.544], [7.81, 8.662, 6.738], [7.625, 8.585, 8.371], [8.517, 6.431, 10.692], [3.152, 6.353, 11.23], [6.599, 9.201, 9.505], [8.011, 5.58, 8.165], [2.859, 3.557, 5.704], [8.404, 7.239, 6.21], [7.849, 5.822, 12.071], [5.014, 1.647, 7.179], [8.597, 2.416, 15.193], [8.977, 1.8, 11.225], [6.356, 9.006, 6.106], [0.539, 3.223, 7.901], [4.599, 8.04, 7.905], [5.208, 2.045, 11.076], [9.461, 4.159, 9.95], [6.345, 6.329, 12.144], [5.016, 5.669, 5.856], [3.93, 6.607, 8.331], [7.448, 10.345, 10.327], [1.247, 7.385, 9.163], [2.516, 4.96, 11.733], [9.648, 1.973, 6.172], [4.716, 5.544, 7.433], [1.3, 0.669, 10.292], [10.43, 6.488, 8.889], [6.643, 5.344, 5.772], [5.637, 10.237, 8.695], [2.336, 6.854, 8.089], [2.965, 3.714, 7.315], [6.07, 1.26, 8.326], [7.775, 4.156, 11.935], [5.356, 6.627, 13.371], [10.417, 3.417, 6.382], [4.815, 8.59, 6.376], [1.284, 10.132, 15.457], [9.85, 0.458, 8.415], [9.825, 9.792, 10.832], [8.541, 10.279, 12.94], [2.126, 2.275, 12.233], [1.834, 7.24, 10.722], [3.967, 4.629, 5.109], [7.546, 1.38, 7.679], [0.984, 8.976, 8.98], [8.534, 0.212, 11.415], [3.644, 0.997, 6.59], [3.87, 9.921, 6.16], [9.304, 4.615, 6.152], [4.499, 3.304, 11.899], [1.226, 3.705, 5.4], [9.1, 5.656, 9.386], [9.167, 3.427, 11.388], [8.76, 9.914, 6.333], [3.258, 1.998, 5.344], [0.205, 10.238, 9.553], [5.773, 8.018, 14.135], [5.834, 2.289, 9.596], [10.236, 3.622, 12.547], [2.623, 0.499, 15.765], [2.073, 2.758, 8.267], [9.757, 7.476, 18.056], [2.818, 8.889, 22.014], [9.567, 6.185, 19.728], [8.202, 7.694, 20.168], [1.066, 7.775, 22.3], [6.823, 1.49, 17.669], [1.304, 0.02, 19.447], [-0.049, 0.483, 15.871], [1.13, 2.5, 20.121], [4.766, 9.305, 16.588], [6.468, 9.667, 19.246], [4.682, 2.3, 20.161], [2.896, 1.336, 19.625], [2.608, 6.411, 19.743], [1.229, 8.826, 16.469], [9.817, -0.138, 23.403], [8.065, 3.96, 23.829], [4.564, 3.959, 23.836], [5.578, 0.498, 14.894], [8.068, 1.154, 23.778], [1.068, 9.214, 23.826], [6.307, 7.414, 17.948], [2.697, 2.269, 17.911], [0.97, 7.73, 20.176], [9.816, 8.89, 22.013], [8.065, 9.212, 23.828], [4.566, 6.402, 23.779], [2.818, 5.109, 23.405], [9.813, 1.112, 21.818], [2.818, -0.141, 23.405], [1.063, 6.403, 23.772], [0.853, 5.202, 19.646], [1.062, 1.155, 23.775], [9.968, 1.28, 19.64], [0.748, 8.868, 18.499], [4.753, 2.923, 15.943], [6.316, -0.14, 23.405], [2.819, 3.64, 22.014], [8.065, 2.524, 22.303], [9.398, 10.121, 18.586], [6.312, 3.64, 22.015], [2.818, 1.113, 21.823], [4.567, 9.21, 23.832], [1.441, 3.811, 18.299], [6.311, 6.363, 21.823], [4.418, 7.414, 20.116], [6.314, 8.891, 22.013], [2.626, 7.778, 18.21], [9.816, 6.362, 21.818], [8.065, 7.775, 22.302], [6.315, 5.108, 23.407], [1.773, 6.727, 16.19], [8.081, 1.922, 20.154], [4.355, 1.024, 16.468], [5.381, 5.243, 14.209], [4.785, 8.629, 18.445], [1.069, 3.961, 23.828], [2.818, 6.363, 21.821], [4.57, 1.153, 23.781], [4.227, 0.183, 18.638], [8.068, 6.401, 23.772], [8.708, 1.195, 16.665], [7.927, 8.551, 18.296], [9.817, 3.638, 22.013], [4.566, 7.772, 22.304], [1.068, 2.524, 22.301], [9.817, 5.109, 23.402], [3.193, 4.815, 18.792], [6.308, 1.15, 19.536], [8.286, 4.916, 19.29], [4.565, 2.522, 22.305], [6.315, 1.114, 21.821], [9.984, 4.75, 14.648], [3.543, 6.035, 16.058], [10.299, 8.11, 12.845], [3.913, 0.976, 10.85], [6.205, 9.312, 15.426], [5.09, 9.664, 12.353], [9.964, 2.317, 17.957], [1.183, 9.799, 13.902], [2.84, 3.84, 14.11], [8.725, 6.28, 13.316], [7.761, 9.584, 16.429], [4.076, 4.497, 15.312], [10.389, 1.385, 13.51], [6.036, 5.368, 19.509], [0.911, 4.99, 16.791], [6.456, 2.726, 14.029], [0.935, 6.688, 14.511]]}, "run_times": ["melt and quench of 2 cells with the learned potential PET-MAD, 64 runs (161 atoms): 2,079 to 7,228 s each on 4 vCPUs (AMD EPYC, Intel Xeon).", "r²SCAN relaxation, 128 runs (161 atoms): 100 to 903 s each on 16 vCPUs (AMD EPYC, Intel Xeon).", "HSE06 single point, 4 runs (161 atoms): 386 to 603 s each on 16 vCPUs (AMD EPYC)."]}